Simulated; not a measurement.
{"formula": "La2MgNbO6", "space_group": "R-3", "property": "refractive index and optical absorption", "method": {"name": "r²SCAN by independent particles, moved to HSE06's gap, without excitons, local fields, phonons or spin–orbit coupling", "program": "dft", "known_error": "We have no test on magnets, and in our tests on 54 other crystals with direct gaps over 1.2 eV, it missed the refractive index measured below the gap by 3% on average."}, "notes": ["The onsets share the error of HSE06's gap. In our one test on a magnet of a 4d or 5d metal HSE06's gap was about 2 eV wider than the measured one, and in 44 magnetic insulators of 3d metals it missed by 0.7 eV on average.", "The remaining notes are on the crystal's structure and ground state.", "r²SCAN can choose the wrong magnetic order, or give one to a crystal that really has none."], "caution": "Some of these results are doubtful; see the notes after them.", "structure": {"cell": {"a": 5.759, "c": 13.313}, "sites": [["La", "6c", 0, 0, 0.2511], ["Mg", "3a", 0, 0, 0], ["Nb", "3b", 0, 0, 0.5], ["O", "18f", 0.0009, 0.4173, 0.7522]], "relaxed_in": "r²SCAN", "starting_structure": "a calculated one from the Alexandria database"}, "values": {"refractive_index_at_long_wavelengths": 2.24, "electronic_permittivity": 5.0, "refractive_index_at_589_nm": 2.37, "refractive_index_at_589_nm_by_polarisation": {"across c": 2.41, "along c": 2.54}, "birefringence_at_long_wavelengths": 0.075, "birefringence_at_589_nm": 0.133, "abbe_number": null, "onset_of_direct_absorption_at_1_per_μm_eV": 2.05, "onset_above_band_gap_eV": 0.13, "onset_of_direct_absorption_at_10_per_μm_eV": 2.06, "direct_absorption_at_589_nm_per_μm": 23, "efficiency_of_an_ideal_solar_cell_0.5_μm_thick_by_direct_absorption_percent": 16.1}, "ground_state": {"method": "r²SCAN", "program": "dft", "energy_above_hull_meV_per_atom": 45, "magnetic_order": "antiferromagnetic"}, "notes_on_the_results": {"notes": ["Every transition is moved up by 1.11 eV, which makes the least direct gap 2.05 eV, as in HSE06. The band gap in HSE06 is 1.92 eV, and without phonons nothing is absorbed between the two.", "The transition across r²SCAN's least direct gap is weak: its Kane energy 2|p|²/m is 0.03 eV, as a mean over polarisations (0.05 across c and 0.00 along c). No transition at that point up to 3.0 eV higher has a mean Kane energy of 1 eV. But absorption is strong just above that gap, so the transition across the least direct gap doesn't describe the edge.", "Up to 9 eV, the mean ε₂, smoothed by 0.1 eV, has peaks of 1.3 at 2.5 eV, 3.9 at 3.2 eV, 0.70 at 4.9 eV and 5.7 at 6.9 eV.", "Light of 589 nm lies above the direct gap, so the index there is the real part of a complex one, which we haven't tested and which can change fast with the wavelength. The mean index doesn't rise from 656 nm to 486, where it is 2.49 and 2.35, so it has no Abbe number.", "Sunlight (AM1.5G) offers 16.4 mA/cm² above the band gap of 1.92 eV, of which a film 500 nm thick on a mirror, with no reflection at its front, absorbs 10.9 by direct transitions. With only the radiative loss of a perfect absorber with that gap, a film's efficiency would be 16.1%. That is as uncertain as the absorption near the edge.", "The shift exceeds the gap that it corrects, so the strength of the absorption near the edge is uncertain. Where that absorption is strong, the index is uncertain too, even at long wavelengths. In a magnet one shift for all transitions is crude, and those within an ion's own shell, which colour many such crystals, are missing. r²SCAN misplaces the f levels of La, so the transitions from or to them are unreliable.", "The remaining notes are on the crystal's structure and ground state.", "Another structure of this formula, one from the Materials Project in space group P2_1/c, lies 13 meV per atom below the crystal.", "Without a U, the gap in r²SCAN of a compound with moments on an open d shell can be several times too narrow."]}, "run_times": {"this_property": ["HSE06 single point with band energies (20 atoms, 32 k-points, bands at 3 k-points, spin-polarised): 58 s on 16 vCPUs (AMD EPYC).", "r²SCAN single point with independent-particle optics (20 atoms, 200 k-points, 196 bands, k·p interpolation between the k-points, spin-polarised): 70 s on 16 vCPUs (AMD EPYC).", "r²SCAN single point with independent-particle optics (20 atoms, 200 k-points, 1 k-point for the optics, 84 empty bands, spin-polarised): 43 s on 16 vCPUs (AMD EPYC).", "Together these used 46 vCPU-minutes."]}}